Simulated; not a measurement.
{"formula": "BaMgMnTe3", "space_group": "Cmcm", "property": "electric field gradients and quadrupole couplings", "method": {"name": "r²SCAN+rVV10", "program": "dft", "known_error": "In our tests on 74 crystals, none a known magnet or with a U, 83 quadrupole couplings lay typically 10% from the measured ones, but small ones can be far off, and in four salts with nearly degenerate d orbitals Fe's Mössbauer splittings were mostly 1.6 to 3 times too large."}, "notes": ["The gradients are for atoms at rest. Vzz is the tensor's principal value of largest size. A coupling is the size of eQVzz/h, for the isotope's tabulated quadrupole moment Q (Stone, IAEA, INDC(NDS)-0833, 2021). A site's number counts its element's sites in the structure's order.", "Spin–orbit coupling is left out, which can move the gradients at and beside Te. In our tests it moved some heavy elements' by next to nothing, and Bi's in Bi₂Se₃ by over half.", "The gradients are those of the magnetic state, whose order, uneven filling of the orbitals or slight distortion can give a site a gradient or an asymmetry that the structure's symmetry forbids. Where it makes a site's atoms differ, the largest is given. An NQR line leaves out the hyperfine field of that order, which would split it.", "The remaining notes are on the crystal's structure and ground state.", "Without a U, the gap in r²SCAN+rVV10 of a compound with moments on an open d shell can be several times too narrow.", "With spin–orbit coupling a gap in r²SCAN+rVV10 is usually too narrow, so it needn't be nearer the real one than the gap without.", "r²SCAN+rVV10 can choose the wrong magnetic order, or give one to a crystal that really has none."], "caution": "Some of these results are doubtful; see the notes after them.", "structure": {"cell": {"a": 4.47, "b": 14.937, "c": 11.098}, "sites": [["Ba", "4c", 0, 0.2454, 0.25], ["Mg", "4a", 0, 0, 0], ["Mn", "4c", 0, 0.5301, 0.25], ["Te", "4c", 0, 0.9273, 0.25], ["Te", "8f", 0, 0.3665, 0.5525]], "relaxed_in": "r²SCAN+rVV10", "starting_structure": "a calculated one from the Open Quantum Materials Database"}, "values": {"sites": {"Ba": {"Vzz_1e21_V_per_m2": -1.95, "asymmetry": 0.87, "isotope": "137Ba", "quadrupole_coupling_size_MHz": 11.1, "highest_NQR_line_MHz": 6.24}, "Mg": {"Vzz_1e21_V_per_m2": 0.153, "asymmetry": 0.1, "isotope": "25Mg", "quadrupole_coupling_size_MHz": 0.735, "highest_NQR_line_MHz": 0.22}, "Mn": {"Vzz_1e21_V_per_m2": -1.46, "asymmetry": 0.93, "Vzz_axis": "along c", "isotope": "55Mn", "quadrupole_coupling_size_MHz": 11.6, "highest_NQR_line_MHz": 3.12}, "Te1": {"Vzz_1e21_V_per_m2": 4.03, "asymmetry": 0.01}, "Te2": {"Vzz_1e21_V_per_m2": -5.07, "asymmetry": 0.3}}}, "ground_state": {"method": "r²SCAN+rVV10", "program": "dft", "energy_above_hull_meV_per_atom": 23, "magnetic_order": "antiferromagnetic"}, "notes_on_the_results": {"notes": ["By Löwdin's projections, Mn's d orbitals hold 5.45 electrons, and dxy + dx²−y² − (dxz + dyz)/2 − dz² is −0.03, with z along the axis of Vzz. These counts move charge from anions to cations, so they compare only between sites with like neighbours, and to about 0.03 electron. A positive imbalance makes Vzz more positive, but uneven p orbitals, which aren't counted, often outweigh it.", "Where the asymmetry is near 1, Vzz's sign and axis say little.", "The remaining notes are on the crystal's structure and ground state.", "The ground state's band edges weren't searched for again with spin–orbit coupling, so its gap with that may be too wide."]}, "run_times": {"this_property": ["r²SCAN+rVV10 single point with electric field gradients (24 atoms, 60 k-points, spin-polarised): 81 s on 16 vCPUs (AMD EPYC).", "r²SCAN+rVV10 single point (24 atoms, 60 k-points, spin-polarised): 1.9 min on 16 vCPUs (AMD EPYC).", "Together these used 53 vCPU-minutes."]}}